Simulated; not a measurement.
{"material": "amorphous Bi₅₃Pb₂₈Al₁₉ oxide", "nominal_atomic_percent": {"Al": 8.05, "Bi": 22.46, "O": 57.63, "Pb": 11.86}, "how_its_cells_were_made": "The learned potential PET-MAD-S 1.6 cooled 6 melts of about 98 atoms (starting temperature 4100 to 4500 K) at 90 to 99 K/ps, with its pressure corrected to DFT's, to 45% of their starting temperature, and then to 300 K in a few ps. VASP, in r²SCAN+rVV10 without spin, then relaxed each glass's atoms and volume at 0 K. Springs kept the hot anions from pairing. So fast a quench leaves more disorder than a real glass has, and the composition may really crystallise or unmix.", "cell": "Number 2 of 6. One cell's values scatter about the glass's.", "atoms_in_the_cell": {"Al": 8, "Bi": 22, "O": 57, "Pb": 12}, "structure": {"method": "A learned potential's quench, last relaxed in r²SCAN+rVV10 by our DFT code.", "cubic_cell_side_angstrom": 12.101, "positions_angstrom": {"Al": [[4.36, 7.07, 3.7], [3.09, 11.45, 9.86], [9.47, 5.64, 6.17], [11.19, 8.42, 9.34], [4.67, 7.36, 1.11], [6.31, 8.59, 6.9], [11.28, 2.65, 6.1], [8.46, 0.69, 11.18]], "Bi": [[9.31, 11.79, 1.97], [0.86, 10.42, 7.9], [6.64, 10.06, 3.56], [1.98, 4.42, 5.45], [2.6, 2.41, 11.85], [11.69, 11.4, 4.79], [7.54, 6.5, 3.26], [3.47, 7.18, 7.29], [11.08, 8.06, 1.91], [5.9, 4.88, 6.25], [0.65, 1.95, 9.05], [9.62, 0.49, 7.88], [2.5, 0.87, 6.2], [4.86, 4.98, 10.69], [4.86, 8.87, 10.24], [8.02, 6.9, 9.11], [11.84, 11.55, 11.24], [0.35, 7.58, 5.3], [0.75, 1.77, 2.6], [11.96, 5.27, 8.35], [8.24, 1.55, 4.89], [10.53, 4.21, 3.42]], "O": [[3.97, 8.61, 0.12], [0.81, 3.14, 6.73], [11.99, 2.81, 4.29], [10.39, 7.06, 5.71], [11.56, 11.83, 9.17], [1.44, 0.35, 4.3], [6.78, 0.81, 11.78], [7.92, 8.3, 7.55], [9.25, 5.7, 7.92], [5.08, 9.33, 7.94], [5.48, 8.02, 2.61], [4.21, 1.73, 0.95], [5.63, 6.29, 0.11], [7.31, 10.6, 1.49], [5.41, 5.78, 4.19], [11.7, 1.75, 10.94], [7.99, 5.69, 5.23], [9.1, 2.03, 0.04], [0.33, 7.13, 9.25], [0.73, 4.03, 9.78], [5.6, 7.01, 6.71], [1.86, 0.08, 10.86], [3.49, 6.5, 2.23], [0.78, 5.82, 4.03], [1.29, 5.89, 6.84], [10.27, 1.19, 5.52], [10.85, 2.24, 7.93], [1.22, 9.93, 5.69], [11.6, 8.87, 3.74], [6.59, 9.94, 5.83], [9.86, 9.7, 1.49], [6.59, 4.86, 8.3], [6.53, 3.58, 10.96], [11.36, 0.01, 2.74], [3.49, 4.39, 0.26], [11.15, 9.24, 7.75], [7.91, 8.43, 4.0], [8.42, 1.04, 9.5], [12.09, 9.44, 10.49], [9.65, 6.67, 2.37], [9.68, 7.84, 9.97], [8.45, 11.44, 3.95], [9.3, 11.29, 11.44], [0.55, 0.19, 6.78], [8.97, 2.78, 3.35], [3.85, 11.43, 5.52], [2.92, 9.66, 9.87], [3.69, 2.56, 10.14], [8.17, 2.03, 7.04], [3.78, 5.12, 6.8], [11.54, 3.33, 1.64], [3.05, 11.98, 8.16], [3.41, 7.91, 4.89], [2.25, 3.59, 2.76], [10.34, 4.16, 5.83], [3.89, 7.09, 9.57], [4.73, 11.61, 10.48]], "Pb": [[5.64, 1.59, 9.72], [9.34, 9.12, 5.9], [8.31, 9.37, 11.99], [10.7, 3.54, 11.67], [4.4, 3.78, 2.27], [7.15, 2.8, 0.8], [8.32, 3.52, 8.84], [1.5, 5.46, 1.8], [5.07, 11.71, 0.63], [5.37, 11.41, 7.16], [1.77, 7.96, 10.97], [2.82, 10.01, 4.13]]}}, "density": {"method": "The volume that VASP's r²SCAN+rVV10 gave after the learned potential's quench.", "known_error": "It was 4% from the measured density (root mean square) in 45 oxide glasses and dense films.", "g_per_cm3": 7.7}, "thermal_conductivity": {"method": "Calculated by the harmonic theory of Allen and Feldman, in r²SCAN+rVV10 without spin, by our plane-wave PAW DFT code. That relaxed the cell's atoms again at its volume, to 0.003 eV/Å, and found its force constants by perturbation theory, at 500 eV and Γ. They were interpolated to 4×4×4 wavevectors, with the long-ranged forces of the Born charges. A mode's diffusivity sums its couplings to the others by the heat flux, and we gave that sum's delta function a Gaussian's standard deviation of 0.8 meV, which is four spacings of the lower half of the modes. The modes have Bose–Einstein statistics, and the structure is frozen at every temperature. Anharmonicity, the long free paths of sound waves, any electrons' heat and a film's interfaces are left out.", "known_error": "It usually reads low, and it failed its check on films. For about 55 bulk oxide glasses at room temperature, it gave a median 0.8 of the measured value, and 0.65 to 1.1 for eight in ten. About a quarter of those were measured as diffusivities, which we multiplied by our own heat capacities. For 19 oxide and nitride films the median was 0.8 too, but that range was 0.5 to 1.6, and it predicted the changes between one laboratory's films no better than assuming none. In–Zn and In–Ga–Zn oxides read 0.45 to 0.75, and no oxide of Hf or Zr could be checked. Other temperatures are nearly unchecked, and the cold values can be much lower still, as Si₃N₄'s was at 100 K.", "at_300_k_w_per_m_k": 0.436, "along_x_y_and_z_at_300_k_w_per_m_k": [0.435, 0.455, 0.418], "by_temperature_w_per_m_k": {"100 K": 0.247, "150 K": 0.324, "200 K": 0.377, "250 K": 0.412, "300 K": 0.436, "400 K": 0.464, "500 K": 0.479, "600 K": 0.488}}, "dielectric_response": {"method": "Perturbation theory in r²SCAN+rVV10 by our DFT code, on a shifted 2×2×2 mesh, with the ions' part from the harmonic modes at Γ. One soft mode can dominate that part in a cell.", "known_error": "These weren't themselves checked against measurements. In 356 oxide cells both constants were a median 2% above those of a method in VASP, whose static constant erred by about 25% against measured oxides. That one was 1.6 to 1.8 times too high for five of nine films with much La or Zr, and only 0.4 to 0.6 of the four highest measured constants, those of Nb₂O₅, SrTa₂O₆, LaLuO₃ and a bismuth borate.", "electronic_dielectric_constant": 4.84, "static_dielectric_constant": 22.5, "mean_born_charges_e": {"Al": 2.78, "Bi": 3.81, "O": -2.46, "Pb": 2.86}}, "run_times": ["r²SCAN+rVV10 relaxation, perturbation theory with a field and Allen–Feldman sums in our DFT code (99 atoms): 866 s on 16 vCPUs (AMD EPYC)."]}